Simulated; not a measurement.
{"formula": "Sr2Pd3CuSn4", "space_group": "P-4m2", "property": "Mössbauer parameters", "of": {"nucleus": "119Sn"}, "method": {"name": "r²SCAN", "program": "dft", "known_error": "In our tests its isomer shifts missed 27 measured ones by 0.12 mm/s on average, and its splittings were typically a quarter off, and too large for tin(II)."}, "notes": ["The parameters are for atoms at rest. Velocities are for the γ ray of 23.87 keV. The splitting has the sign of eQVzz, for the excited level's tabulated quadrupole moment Q of −132 mb (Stone, IAEA, INDC(NDS)-0833, 2021). A site's number counts its element's sites in the structure's order.", "The isomer shift is against CaSnO₃ or SnO₂, from the density at the nucleus by a straight line that is fitted to the measured shifts of 27 sites. How well it ranks similar crystals hasn't been tested.", "Spin–orbit coupling is left out, which can move the gradients at and beside Sn. In our tests it moved some heavy elements' by next to nothing, and Bi's in Bi₂Se₃ by over half."], "structure": {"cell": {"a": 4.616, "c": 10.808}, "sites": [["Sr", "2g", 0, 0.5, 0.243], ["Pd", "1a", 0, 0, 0], ["Pd", "2g", 0, 0.5, 0.6321], ["Cu", "1b", 0.5, 0.5, 0], ["Sn", "1c", 0.5, 0.5, 0.5], ["Sn", "1d", 0, 0, 0.5], ["Sn", "2g", 0, 0.5, 0.8799]], "relaxed_in": "r²SCAN", "starting_structure": "a calculated one from the Alexandria database"}, "values": {"sites": {"Sn1": {"isomer_shift_mm_per_s": 1.87, "quadrupole_splitting_mm_per_s": 1.05, "Vzz_1e21_V_per_m2": -12.7, "asymmetry": 0, "Vzz_axis": "along c"}, "Sn2": {"isomer_shift_mm_per_s": 1.87, "quadrupole_splitting_mm_per_s": 1.11, "Vzz_1e21_V_per_m2": -13.4, "asymmetry": 0, "Vzz_axis": "along c"}, "Sn3": {"isomer_shift_mm_per_s": 1.85, "quadrupole_splitting_mm_per_s": -0.17, "Vzz_1e21_V_per_m2": 1.99, "asymmetry": 0.04, "Vzz_axis": "along c (towards a neighbouring Pd)"}}, "mean_isomer_shift_mm_per_s": 1.86}, "ground_state": {"method": "r²SCAN", "program": "dft", "energy_above_hull_meV_per_atom": 16, "magnetic_order": "none"}, "notes_on_the_results": {"notes": ["At Sn3, a coarser mesh of k-points changes the quadrupole splitting by 0.01 mm/s.", "By Löwdin's projections, Sn1's valence shell holds 1.37 s and 2.71 p electrons, of which the p orbital along the axis of Vzz holds 1.05 electrons, and the two across it 0.83 each on average; Sn2's valence shell holds 1.37 s and 2.72 p electrons, of which the p orbital along the axis of Vzz holds 1.05 electrons, and the two across it 0.83 each on average; Sn3's valence shell holds 1.40 s and 2.98 p electrons, of which the p orbital along the axis of Vzz holds 0.96 electrons, and the two across it 1.01 each on average. These counts move charge from anions to cations, so they compare only between sites with like neighbours, and to about 0.03 electron. In our tests such counts followed large changes of a gradient, but not always those of about 10%. In a few test crystals an s electron was worth about +3.6 mm/s of shift, and a p electron −0.4."]}, "run_times": {"this_property": ["r²SCAN single point with electric field gradients (10 atoms, 1,690 k-points): 31 s on 16 vCPUs (AMD EPYC).", "r²SCAN single point with electric field gradients (10 atoms, 784 k-points): 57 s on 4 vCPUs (AMD EPYC).", "r²SCAN single point (10 atoms, 384 k-points): 54 s on 4 vCPUs (AMD EPYC).", "Together these used 16 vCPU-minutes."]}}